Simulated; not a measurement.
{"formula": "Hf2Cu", "space_group": "I4/mmm", "property": "relaxed structure and ground state", "method": {"name": "BLYP", "program": "dft", "in_general": "The crystal is relaxed with density functional theory in a plane-wave PAW code, using BLYP, a GGA functional, with spin. DFT starts from a learned potential's guess (PET-MAD or PET-OMat) where that lies near the starting structure, and from the starting structure too where the guess goes far. A few collinear magnetic orders are tried wherever a moment survives, and the relaxation keeps the starting symmetry unless such an order lowers it. All this is at 0 K, for perfectly ordered crystals, without zero-point energy, spin–orbit coupling, a Hubbard U or long-range dispersion forces."}, "structure": {"cell": {"a": 3.217, "c": 11.315}, "sites": [["Hf", "4e", 0, 0, 0.3426], ["Cu", "2a", 0, 0, 0]], "relaxed_in": "BLYP", "starting_structure": "a measured one from the Crystallography Open Database", "before_relaxation": {"space_group": "I4/mmm", "cell": {"a": 3.17, "c": 11.133}, "sites": [["Hf", "4e", 0, 0, 0.34], ["Cu", "2a", 0, 0, 0]]}}, "values": {"volume_Å3_per_atom": 19.52, "density_g_per_cm3": 11.93, "formation_energy_eV_per_atom": -0.182, "band_gap_eV": 0.0, "magnetic_order": "none"}, "measured": ["Measured at an unlisted temperature: a = 3.170 Å and c = 11.133 Å (Transactions of the Metallurgical Society of AIME 224, 195, 1962; COD 1524980). The relaxed volume is 4.7% larger. In the measured cell, the relaxed fractional coordinates put every atom within 0.03 Å of its measured place."], "notes_on_the_results": {"notes": ["Relaxed Hf₂Cu: space group I4/mmm, 3 atoms in the primitive cell, 19.52 Å³ per atom, 11.93 g/cm³", "Neighbours: Hf has 4 Cu at 2.89 Å and 9 Hf (4 at 3.09, 4 at 3.22 and 1 at 3.56 Å). Cu has 8 Hf at 2.89 Å and 4 Cu at 3.22 Å [distorted cuboctahedron].", "Formation energy: −0.182 eV per atom, from hcp Hf (space group P6_3/mmc) and fcc Cu (space group Fm-3m).", "Magnetism: no moments. No lower state came from starting with parallel spins.", "Band gap (BLYP): none, so it is a metal. The density of states at the Fermi level, averaged over about 0.1 eV, is 0.51 per eV per atom."]}, "run_times": {"this_calculation": ["BLYP single point, 4 runs (3 atoms): from 2 s (147 k-points, spin-polarised) to 11 s (512 k-points, spin-polarised, light settings) on 4 vCPUs, summing to 21 s.", "BLYP relaxation, 2 runs (3 atoms): 23 s (800 k-points, 6 steps) and 31 s (3,888 k-points, 4 steps) on 4 vCPUs.", "BLYP single point with band energies (3 atoms, 800 k-points, bands at 278 k-points): 8 s on 4 vCPUs (Intel Xeon).", "Together these used 5.5 vCPU-minutes."]}}